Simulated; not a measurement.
{"formula": "Cr2MnPd9", "space_group": "P4/mmm", "property": "relaxed structure and formation energy", "method": {"name": "r²SCAN", "program": "dft", "known_error": "On magnetic metals in our tests, it missed measured formation enthalpies by 0.08 eV per atom and volumes by 2% on average. Its competing phases and elements may have used any of our builds. Put on one zero, their energies agreed within 0.13 meV per atom in nine of ten, but about one magnetic run in fifty ended in another state."}, "notes": ["A learned potential took the relaxation's first steps, and DFT finished it. No distortion of lower symmetry was looked for, except any that an order of spins or orbitals brings, so the crystal may be unstable against one.", "The hull is built from a list of measured and predicted phases of these elements, in the same method. Most of those were relaxed by a learned potential and then loosely by DFT, which in a few left the potential's cell as it was.", "In our tests the cohesive energies of 22 transition metals missed by 0.4 eV per atom on average, and a compound carries its elements' errors in proportion.", "The states at the Fermi level are averaged over about 0.1 eV.", "A label such as Pd1 counts that element's sites, in the structure's order.", "Our list of phases has no other structure of this formula, so none was compared.", "r²SCAN puts the magnetic metals Cr, Fe and Co too low in energy beside many of their compounds, so one that has been made can seem unstable, most of all where that element is among its competing phases. In our tests, the formation energies of CoSb, Co₂P, Zr₂Co, HfCo₂, FeGe, FeSi and Cr₃Si lay about 0.1 to 0.2 eV per atom above measured ones, but those of Pt's alloys with Cr or Fe (CrPt₃, FePt, FePt₃ and Fe₃Pt) lay about as far below.", "r²SCAN can give a metal moments that are too large, or that the real one lacks, and can choose the wrong order."], "structure": {"cell": {"a": 3.894, "c": 11.694}, "sites": [["Cr", "2g", 0, 0, 0.3345], ["Mn", "1a", 0, 0, 0], ["Pd", "1c", 0.5, 0.5, 0], ["Pd", "2e", 0, 0.5, 0.5], ["Pd", "2h", 0.5, 0.5, 0.334], ["Pd", "4i", 0, 0.5, 0.1677]], "relaxed_in": "r²SCAN", "before_relaxation": {"source": "a calculated one from the Alexandria database", "space_group": "P4/mmm", "cell": {"a": 3.913, "c": 11.724}, "sites": [["Cr", "2g", 0, 0, 0.334], ["Mn", "1a", 0, 0, 0], ["Pd", "1c", 0.5, 0.5, 0], ["Pd", "2e", 0, 0.5, 0.5], ["Pd", "2h", 0.5, 0.5, 0.3342], ["Pd", "4i", 0, 0.5, 0.1684]]}}, "values": {"formation_energy_eV_per_atom": -0.221, "energy_above_hull_meV_per_atom": 8, "cohesive_energy_eV_per_atom": 4.15, "band_gap_eV": 0.0, "states_at_fermi_level_per_eV_per_atom": 1.16, "unenhanced_sommerfeld_coefficient_mJ_per_K2_per_mol_of_atoms": 2.73, "density_g_per_cm3": 10.46, "volume_Å3_per_atom": 14.78, "magnetic_order": "antiferromagnetic", "kind_of_order_is_decided_in_this_method": true, "net_moment_μB_per_formula_unit": 0.0, "dimensions_of_bonding": 3, "is_polar": false, "nearest_neighbours_Å": {"Cr–Pd": 2.75, "Mn–Pd": 2.75, "Pd–Pd": 2.75}, "neighbours": {"Cr": "12 Pd (8 at 2.75 and 4 at 2.76 Å) [cuboctahedron]", "Mn": "12 Pd (4 at 2.75 and 8 at 2.76 Å) [cuboctahedron]", "Pd1": "4 Mn at 2.75 Å and 8 Pd at 2.76 Å [cuboctahedron]", "Pd2": "4 Cr at 2.75 Å and 8 Pd at 2.75 Å [cuboctahedron]", "Pd3": "8 Pd at 2.75 Å and 4 Cr at 2.75 Å [cuboctahedron]", "Pd4": "8 Pd (6 at 2.75 and 2 at 2.76 Å), 2 Cr at 2.76 Å and 2 Mn at 2.76 Å [cuboctahedron]"}, "shortest_distances_of_other_pairs_Å": {"Cr–Cr": 3.87, "Mn–Mn": 3.89, "Cr–Mn": 3.91}, "lowest_mixture_of_other_formulas": [{"formula": "CrPd3", "space_group": "Pm-3m", "share_of_atoms": 0.667, "formation_energy_eV_per_atom": -0.161, "structure_is_from": "the Materials Project"}, {"formula": "MnPd3", "space_group": "I4/mmm", "share_of_atoms": 0.333, "formation_energy_eV_per_atom": -0.364, "structure_is_from": "the Materials Project"}], "energy_above_that_mixture_meV_per_atom": 8}, "notes_on_the_results": {"notes": ["The formation energy is relative to antiferromagnetic bcc Cr, antiferromagnetic δ-Mn (lower in r²SCAN than its usual form) and fcc Pd (ferromagnetic in r²SCAN, unlike the real metal; the moments lower that metal by about 10 meV per Pd atom)."]}, "run_times": {"relaxation_and_ground_state": ["The learned potential PET-OMat, first guess at the structure, which DFT may not use (12 atoms): 10 s on 4 vCPUs (AMD EPYC).", "r²SCAN single point, 4 runs (12 atoms, spin-polarised): from 15 s (50 k-points) to 31 s (256 k-points, light settings) on 4 vCPUs (AMD EPYC), summing to 90 s.", "r²SCAN single point, 12 runs (spin-polarised): from 13 s (24 atoms, 128 k-points, light settings) to 29 s (24 atoms, 243 k-points) on 16 vCPUs (AMD EPYC), summing to 3.9 min.", "r²SCAN relaxation (12 atoms, 200 k-points, spin-polarised, 5 steps): 15 s on 16 vCPUs (AMD EPYC).", "r²SCAN single point with band energies (24 atoms, 243 k-points, bands at 65 k-points, spin-polarised): 51 s on 16 vCPUs (AMD EPYC).", "Together these used 86 vCPU-minutes."]}}